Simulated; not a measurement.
{"formula": "HgIn2PaBr6", "space_group": "C2", "property": "relaxed structure and formation energy", "method": {"name": "r²SCAN+rVV10", "program": "dft", "known_error": "On compounds of Pa to Cm in our tests, with or without rVV10, it missed over 50 measured formation enthalpies by 0.07 to 0.08 eV per atom and 147 volumes by 2.2% on average. Its competing phases and elements may have used any of our builds. Put on one zero, their energies agreed within 0.13 meV per atom in nine of ten, but about one magnetic run in fifty ended in another state."}, "notes": ["DFT took every step of the relaxation. No distortion of lower symmetry was looked for, except any that an order of spins or orbitals brings, so the crystal may be unstable against one.", "The values with spin–orbit coupling rest on a further run, with no atom moved and the spins started along c. All the others leave it out. With Pa to Cm we haven't tested the coupling's effect on the formation energy against measurement, and it can differ much between functionals and between programs.", "The hull is built from a list of measured and predicted phases of these elements, in the same method. Most of those were relaxed by a learned potential and then loosely by DFT, which in a few left the potential's cell as it was.", "In our tests the cohesive energies of Th to Cm missed by up to 1 eV per atom.", "A label such as Br1 counts that element's sites, in the structure's order.", "Our list of phases has no other structure of this formula, so none was compared.", "Few compounds of Pa have been made, so a missing competing phase is likelier than usual.", "A partly filled 5f shell has several states in r²SCAN, and a calculation can end in one that is up to 0.1 eV per atom above the lowest, with another gap and another ranking of the magnetic orders.", "The moments on protactinium are the spins alone, without the orbital moment, which opposes the spin and is usually as large or larger. The real moments on protactinium, and their order, may be quite different, or they may vanish.", "Protactinium has no stable isotope, so this crystal is radioactive.", "Its two gaps alone don't show whether spin–orbit coupling has inverted the bands.", "r²SCAN+rVV10 can choose the wrong magnetic order, or give one to a crystal that really has none."], "caution": "Some of these results are doubtful; see the notes after them.", "structure": {"cell": {"a": 8.201, "b": 11.086, "c": 7.38, "beta": 105.13}, "sites": [["Hg", "2a", 0, 0, 0], ["In", "4c", 0.1797, 0.5002, 0.039], ["Pa", "2b", 0, 0.7494, 0.5], ["Br", "2b", 0, 0.5002, 0.5], ["Br", "2b", 0, 0.9992, 0.5], ["Br", "4c", 0.188, 0.2587, 0.2233], ["Br", "4c", 0.1893, 0.7408, 0.231]], "relaxed_in": "r²SCAN+rVV10", "before_relaxation": {"source": "a calculated one from the Alexandria database", "space_group": "P1", "cell": {"a": 8.119, "b": 8.224, "c": 8.902, "alpha": 90.37, "beta": 117.06, "gamma": 119.52}, "sites": [["Hg", "1a", 0, 0, 0], ["In", "1a", 0.6304, 0.3111, 0.9431], ["In", "1a", 0.686, 0.8435, 0.5271], ["Pa", "1a", 0.995, 0.4955, 0.4927], ["Br", "1a", 0.1539, 0.4759, 0.2739], ["Br", "1a", 0.1646, 0.2994, 0.7033], ["Br", "1a", 0.3989, 0.8607, 0.6998], ["Br", "1a", 0.6031, 0.1241, 0.2718], ["Br", "1a", 0.7915, 0.6651, 0.2682], ["Br", "1a", 0.8306, 0.5368, 0.6982]]}}, "values": {"formation_energy_eV_per_atom": -1.118, "energy_above_hull_meV_per_atom": 36, "cohesive_energy_eV_per_atom": 3.3, "band_gap_eV": 0.34, "gap_is_direct": false, "least_direct_gap_eV": 0.4, "density_g_per_cm3": 5.85, "volume_Å3_per_atom": 32.39, "magnetic_order": "ferromagnetic", "kind_of_order_is_decided_in_this_method": false, "net_moment_μB_per_formula_unit": 1.0, "formation_energy_with_spin_orbit_eV_per_atom": -1.114, "band_gap_with_spin_orbit_eV": 0.27, "dimensions_of_bonding": 3, "is_polar": true, "nearest_neighbours_Å": {"Hg–In": 2.72, "Pa–Br": 2.76}, "neighbours": {"Hg": "2 In at 2.72 Å (180° apart)", "In": "1 Hg at 2.72 Å, 1 In at 2.85 Å and 2 Br at 3.00 and 3.01 Å [3 more Br at 3.72 to 3.81 Å]", "Pa": "6 Br at 2.76 to 2.83 Å [PaBr₆ octahedron]", "Br1 and Br2": "1 Pa at 2.76 to 2.77 Å", "Br3 and Br4": "1 Pa at 2.82 to 2.83 Å and 1 In at 3.00 to 3.01 Å"}, "lowest_mixture_of_other_formulas": [{"formula": "In2PaBr6", "space_group": "P2_1/c", "share_of_atoms": 0.9, "formation_energy_eV_per_atom": -1.282, "structure_is_from": "Alexandria"}, {"formula": "Hg", "share_of_atoms": 0.1}], "energy_above_that_mixture_meV_per_atom": 36}, "notes_on_the_results": {"notes": ["The lowest orders that were compared lie within 1 meV per magnetic atom of each other, so in this method the crystal would order only below about 10 K, if at all, unless other pairs of spins couple more strongly.", "The crystal's relaxation began in space group P1 with 10 atoms in the primitive cell, and ended within 0.03 Å of the higher symmetry of space group C2.", "Started from a learned potential's guess instead, DFT relaxes the crystal into another form, which isn't clearly lower.", "The formation energy is relative to solid Hg, fcc In, tetragonal Pa and solid Br₂.", "The magnetic order is undecided, since the lowest states are too close to rank with confidence.", "An earlier run with moments ended about 12 meV per atom below the ground state that is given, in a state of the electrons that the final runs didn't find again. So the crystal's energy is probably too high by about that, and the differences between its magnetic orders are in doubt.", "The band gap runs from the top of the valence bands at the zone-boundary point k = (0.5, 0.5, 0) in the minority spin to the bottom of the conduction bands at a point near k = (0.51, 0.02, −0.3) in the other. The least direct gap within one spin lies at a point near k = (0.51, 0.01, −0.27). r²SCAN puts the filled 5f levels of protactinium too high and the empty ones too low, so the real gap may be much wider than r²SCAN's, as it was by 1.5 to 2 eV in our tests of three dioxides. Here k is in the reciprocal axes of the conventional cell."]}, "run_times": {"relaxation_and_ground_state": ["The learned potential PET-MAD, first guess at the structure, which DFT may not use (10 atoms): 17 s on 4 vCPUs (Intel Xeon).", "r²SCAN+rVV10 single point, 37 runs (spin-polarised): from 6 s (10 atoms, 36 k-points, light settings) to 58 s (20 atoms, 72 k-points) on 16 vCPUs, summing to 12 min.", "r²SCAN+rVV10 single point, 2 runs (10 atoms, 36 k-points, light settings): 17 to 20 s each on 4 vCPUs (Intel Xeon).", "r²SCAN+rVV10 relaxation, 10 runs (spin-polarised): from 14 s (10 atoms, 3×3×3 k-mesh, 2 steps) to 3.2 min (20 atoms, 72 k-points, 8 steps) on 16 vCPUs (Intel Xeon), summing to 12 min.", "r²SCAN+rVV10 single point with band energies, 5 runs (10 atoms, spin-polarised): from 36 s (48 k-points, bands at 17 k-points) to 86 s (144 k-points, bands at 246 k-points) on 16 vCPUs (Intel Xeon), summing to 5.4 min.", "r²SCAN+rVV10+SOC single point with band energies, 2 runs (10 atoms, 48 k-points): 51 s (bands at 17 k-points) and 82 s (with a search for the band edges over many further k-points) on 16 vCPUs (Intel Xeon).", "Together these used 8.3 vCPU-hours."]}}